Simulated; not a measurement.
{"series": "About 7.5 foreign atoms per nm² between two crystals of C54 TiSi2(001)", "what_changes": "their element", "about": "These values are gathered from the members' own records, and the series may have further members that aren't given here. A pair of members is compared in the methods that have both. The methods disagree on it if two put it in opposite orders, each by more than any stated margin, and it's otherwise too close to tell if one is within that margin. Signs are counted likewise. A percentage is null where the mean size is within the margin. Agreement between methods doesn't show that they're right.", "quantities": [{"quantity": "the specific resistance at 300 K, in fΩ m²", "methods_and_checks": ["Landauer transmission at zero bias between perfect leads, by plane-wave DFT, with every method on one structure. The value is 1/G − (1/G₁ + 1/G₂)/2, where G₁ and G₂ are the ballistic conductances of the two leads alone. A join with foreign atoms is in the lowest form that was found with the conductors' faces free to rearrange, and not as a process would leave it. Leads of one conductor are aligned or twinned, so their clean join has no ordinary grain boundary and little or no resistance, whereas two conductors' has its own. Its values can differ twofold between nearly tied forms, or between repeats. This method missed its lab check. On sharp joins of 27 pairs of elemental metals, the main method differed from the resistances measured in cold, mostly sputtered multilayers by a factor of 1.8 on average, with 16 too high, and several off by over threefold. A magnet counted by a quarter of the sum of its two spins' resistances. Without the 4 pairs that mix most in those samples the mean factor was 1.6. Where two pairs' measurements differ by over 75%, it ordered them rightly 83% of the time. Through a layer of h-BN it was many orders of magnitude under the one measurement, whose transferred sheet may not have been in clean contact. We found no usable measurement for a conducting liner, a residue or a compound's join."], "members": [{"member": "B", "note": "It has 6.8 per nm². From the bottom up, the repeat's layers of atoms around the B are 6 Si + 3 Ti / 6 Si + 3 Ti / 1 B / 6 Si + 3 Ti / 1 B / 6 Si + 3 Ti / 2 B / 6 Si + 3 Ti / 6 Si + 3 Ti, with 2.1, 1.2, 1.0, 1.1, 1.2, 1.1, 1.3 and 2.1 Å between their mean heights. The plane there that the fewest bonds between the leads' atoms cross has 62% as many as in the lower crystal, counting a bond as fading from 2.62 to 2.93 Å. Other forms, in r²SCAN: 2.03 (0.01 J/m² higher) and 2.37 (0.04 J/m² higher).", "r²SCAN": 2.02, "PBEsol": 2.03, "LAK": 2.0}, {"member": "C", "note": "It has 6.8 per nm². From the bottom up, the repeat's layers of atoms around the C are 6 Si + 3 Ti / 6 Si + 3 Ti / 3 C / 1 C / 6 Si + 3 Ti / 6 Si + 3 Ti, with 2.2, 0.9, 0.7, 0.9 and 2.2 Å between their mean heights. The plane there that the fewest bonds between the leads' atoms cross has 7% as many as in the lower crystal, counting a bond as fading from 2.62 to 2.93 Å. Other forms, in r²SCAN: 3.74 (0.00 J/m² higher) and 2.25 (0.04 J/m² higher).", "r²SCAN": 2.9, "PBEsol": 2.8, "LAK": 2.88}, {"member": "Cl", "note": "It has 6.8 per nm². From the bottom up, the repeat's layers of atoms around the Cl are 6 Si + 3 Ti / 4 Si + 1 Cl + 1 Ti (over 1.0 Å) / 3 Cl + 1 Ti / 6 Si + 3 Ti, with 2.1, 2.5 and 2.4 Å between their mean heights. The plane there that the fewest bonds between the leads' atoms cross has 3% as many as in the lower crystal, counting a bond as fading from 2.62 to 2.93 Å. Other forms, in r²SCAN: 4.07 (0.01 J/m² higher) and 4.83 (0.03 J/m² higher).", "r²SCAN": 12.7, "PBEsol": 11.3, "LAK": 13.9}, {"member": "F", "note": "It has 6.8 per nm². From the bottom up, the repeat's layers of atoms around the F are 6 Si + 3 Ti / 6 Si + 3 Ti / 4 F + 2 Si + 1 Ti (over 0.8 Å) / 6 Si + 3 Ti / 6 Si + 3 Ti, with 2.1, 2.0, 2.0 and 2.1 Å between their mean heights. The plane there that the fewest bonds between the leads' atoms cross has 41% as many as in the lower crystal, counting a bond as fading from 2.62 to 2.93 Å. Other forms, in r²SCAN: 3.52 (0.08 J/m² higher) and 2.93 (0.09 J/m² higher).", "r²SCAN": 2.53, "PBEsol": 2.53, "LAK": 2.6}, {"member": "H", "note": "It has 6.8 per nm². From the bottom up, the repeat's layers of atoms around the H are 6 Si + 3 Ti / 6 Si + 3 Ti / 2 H / 6 Si + 3 Ti / 6 Si + 3 Ti / 2 H / 6 Si + 3 Ti / 6 Si + 3 Ti, with 2.1, 1.1, 1.0, 2.2, 1.0, 1.1 and 2.1 Å between their mean heights. The plane there that the fewest bonds between the leads' atoms cross has 98% as many as in the lower crystal, counting a bond as fading from 2.62 to 2.93 Å. Other forms, in r²SCAN: 1.18 (0.01 J/m² higher) and 1.18 (0.02 J/m² higher).", "r²SCAN": 1.18, "PBEsol": 1.17, "LAK": 1.17}, {"member": "N", "note": "It has 6.8 per nm². From the bottom up, the repeat's layers of atoms around the N are 6 Si + 3 Ti / 6 Si + 3 Ti + 2 N (over 0.9 Å) / 6 Si + 3 Ti + 2 N (over 0.9 Å) / 6 Si + 3 Ti, with 2.3, 2.5 and 2.3 Å between their mean heights. The plane there that the fewest bonds between the leads' atoms cross has 14% as many as in the lower crystal, counting a bond as fading from 2.62 to 2.93 Å. Other forms, in r²SCAN: 3.74 (0.01 J/m² higher) and 2.51 (0.01 J/m² higher).", "r²SCAN": 3.06, "PBEsol": 3.0, "LAK": 3.02}, {"member": "O", "note": "It has 6.8 per nm². From the bottom up, the repeat's layers of atoms around the O are 6 Si + 3 Ti / 6 Si + 3 Ti / 4 O + 4 Si + 2 Ti (over 1.2 Å) / 6 Si + 3 Ti, with 2.2, 2.1 and 2.2 Å between their mean heights. The plane there that the fewest bonds between the leads' atoms cross has 52% as many as in the lower crystal, counting a bond as fading from 2.62 to 2.93 Å. Other forms, in r²SCAN: 3.62 (0.07 J/m² higher) and 2.62 (0.07 J/m² higher).", "r²SCAN": 3.69, "PBEsol": 3.61, "LAK": 3.69}, {"member": "S", "note": "It has 6.8 per nm². From the bottom up, the repeat's layers of atoms around the S are 6 Si + 3 Ti / 6 Si + 3 Ti / 1 S / 2 S + 2 Si + 1 Ti / 1 S / 6 Si + 3 Ti / 6 Si + 3 Ti, with 2.1, 1.2, 1.0, 1.0, 1.3 and 2.1 Å between their mean heights. The plane there that the fewest bonds between the leads' atoms cross has 26% as many as in the lower crystal, counting a bond as fading from 2.62 to 2.93 Å. Other forms, in r²SCAN: 2.74 (0.02 J/m² higher) and 3.17 (0.02 J/m² higher).", "r²SCAN": 2.56, "PBEsol": 2.48, "LAK": 2.59}], "agreement": {"margin": 0.02, "all methods": {"on_each_member's_sign": {"agree": 8, "disagree": 0}, "on_each_pair's_order": {"agree": 27, "disagree": 1}}, "PBEsol against r²SCAN": {"on_each_member's_sign": {"agree": 8, "disagree": 0}, "on_each_pair's_order": {"agree": 27, "disagree": 1}, "mean_difference": -0.215, "mean_absolute_difference_as_percent_of_the_mean_size": 5.7, "mean_absolute_difference_in_changes_between_members_as_percent_of_their_mean_size": 11.7}, "LAK against r²SCAN": {"on_each_member's_sign": {"agree": 8, "disagree": 0}, "on_each_pair's_order": {"agree": 27, "disagree": 0, "too_close_to_tell": 1}, "mean_difference": 0.151, "mean_absolute_difference_as_percent_of_the_mean_size": 4.5, "mean_absolute_difference_in_changes_between_members_as_percent_of_their_mean_size": 10.2}}}, {"quantity": "the least work of separation that was found, with the foreign atoms free to take either face, in J/m²", "methods_and_checks": ["Plane-wave DFT, at 0 K, with the other methods as single points. A join with foreign atoms is in the lowest form that was found with the conductors' faces free to rearrange, and not as a process would leave it. Leads of one conductor are aligned or twinned, so their clean join has no ordinary grain boundary and little or no resistance, whereas two conductors' has its own. Its values can differ twofold between nearly tied forms, or between repeats. The work of separation is the least that was found for a cut at the join, with the foreign atoms free to take any place on either face, so a fast crack may need more. The leads' atoms only relax after each such move, though that can rebuild a face. None comes from or goes to the bulk on parting, so the faces keep any vacancies of the join. Works of adhesion missed our lab check, on 12 similar pairs, nearly all with Cu. Clean cells at 0 K differed from the measurements, most of which were made hot, by 99% of their size on average (10 too high)."], "members": [{"member": "B", "note": "It has 6.8 per nm². From the bottom up, the repeat's layers of atoms around the B are 6 Si + 3 Ti / 6 Si + 3 Ti / 1 B / 6 Si + 3 Ti / 1 B / 6 Si + 3 Ti / 2 B / 6 Si + 3 Ti / 6 Si + 3 Ti, with 2.1, 1.2, 1.0, 1.1, 1.2, 1.1, 1.3 and 2.1 Å between their mean heights. The plane there that the fewest bonds between the leads' atoms cross has 62% as many as in the lower crystal, counting a bond as fading from 2.62 to 2.93 Å. On parting, 1 Si of the leads moved by over 1 Å (up to 1.8), and the work includes whatever that rebuilding gains.", "r²SCAN": 3.19, "PBEsol": 3.67, "RPBE": 2.75}, {"member": "C", "note": "It has 6.8 per nm². From the bottom up, the repeat's layers of atoms around the C are 6 Si + 3 Ti / 6 Si + 3 Ti / 3 C / 1 C / 6 Si + 3 Ti / 6 Si + 3 Ti, with 2.2, 0.9, 0.7, 0.9 and 2.2 Å between their mean heights. The plane there that the fewest bonds between the leads' atoms cross has 7% as many as in the lower crystal, counting a bond as fading from 2.62 to 2.93 Å.", "r²SCAN": 2.08, "PBEsol": 2.46, "RPBE": 1.69}, {"member": "Cl", "note": "It has 6.8 per nm². From the bottom up, the repeat's layers of atoms around the Cl are 6 Si + 3 Ti / 4 Si + 1 Cl + 1 Ti (over 1.0 Å) / 3 Cl + 1 Ti / 6 Si + 3 Ti, with 2.1, 2.5 and 2.4 Å between their mean heights. The plane there that the fewest bonds between the leads' atoms cross has 3% as many as in the lower crystal, counting a bond as fading from 2.62 to 2.93 Å. On parting, 1 Ti of the leads moved by over 1 Å (up to 1.9), and the work includes whatever that rebuilding gains.", "r²SCAN": 0.43, "PBEsol": 0.49}, {"member": "F", "note": "It has 6.8 per nm². From the bottom up, the repeat's layers of atoms around the F are 6 Si + 3 Ti / 6 Si + 3 Ti / 4 F + 2 Si + 1 Ti (over 0.8 Å) / 6 Si + 3 Ti / 6 Si + 3 Ti, with 2.1, 2.0, 2.0 and 2.1 Å between their mean heights. The plane there that the fewest bonds between the leads' atoms cross has 41% as many as in the lower crystal, counting a bond as fading from 2.62 to 2.93 Å. On parting, 1 Si of the leads moved by over 1 Å (up to 2.1), and the work includes whatever that rebuilding gains.", "r²SCAN": 1.15, "PBEsol": 1.24, "RPBE": 0.59}, {"member": "H", "note": "It has 6.8 per nm². From the bottom up, the repeat's layers of atoms around the H are 6 Si + 3 Ti / 6 Si + 3 Ti / 2 H / 6 Si + 3 Ti / 6 Si + 3 Ti / 2 H / 6 Si + 3 Ti / 6 Si + 3 Ti, with 2.1, 1.1, 1.0, 2.2, 1.0, 1.1 and 2.1 Å between their mean heights. The plane there that the fewest bonds between the leads' atoms cross has 98% as many as in the lower crystal, counting a bond as fading from 2.62 to 2.93 Å.", "r²SCAN": 3.3, "PBEsol": 3.68, "RPBE": 2.81}, {"member": "N", "note": "It has 6.8 per nm². From the bottom up, the repeat's layers of atoms around the N are 6 Si + 3 Ti / 6 Si + 3 Ti + 2 N (over 0.9 Å) / 6 Si + 3 Ti + 2 N (over 0.9 Å) / 6 Si + 3 Ti, with 2.3, 2.5 and 2.3 Å between their mean heights. The plane there that the fewest bonds between the leads' atoms cross has 14% as many as in the lower crystal, counting a bond as fading from 2.62 to 2.93 Å.", "r²SCAN": 2.22, "PBEsol": 2.42, "RPBE": 1.7}, {"member": "O", "note": "It has 6.8 per nm². From the bottom up, the repeat's layers of atoms around the O are 6 Si + 3 Ti / 6 Si + 3 Ti / 4 O + 4 Si + 2 Ti (over 1.2 Å) / 6 Si + 3 Ti, with 2.2, 2.1 and 2.2 Å between their mean heights. The plane there that the fewest bonds between the leads' atoms cross has 52% as many as in the lower crystal, counting a bond as fading from 2.62 to 2.93 Å. On parting, 3 Si + 1 Ti of the leads moved by over 1 Å (up to 2.0), and the work includes whatever that rebuilding gains.", "r²SCAN": 1.53, "PBEsol": 1.86, "RPBE": 0.95}, {"member": "S", "note": "It has 6.8 per nm². From the bottom up, the repeat's layers of atoms around the S are 6 Si + 3 Ti / 6 Si + 3 Ti / 1 S / 2 S + 2 Si + 1 Ti / 1 S / 6 Si + 3 Ti / 6 Si + 3 Ti, with 2.1, 1.2, 1.0, 1.0, 1.3 and 2.1 Å between their mean heights. The plane there that the fewest bonds between the leads' atoms cross has 26% as many as in the lower crystal, counting a bond as fading from 2.62 to 2.93 Å. On parting, 1 Si of the leads moved by over 1 Å (up to 1.2), and the work includes whatever that rebuilding gains.", "r²SCAN": 1.03, "PBEsol": 1.42, "RPBE": 0.65}]}]}